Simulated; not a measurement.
{"formula": "RbRhF4", "space_group": "C2/c", "property": "electric field gradients and quadrupole couplings", "method": {"name": "r²SCAN", "program": "dft", "known_error": "In our tests on 74 crystals, 83 quadrupole couplings of various elements lay typically 10% from the measured ones, and within 25% four times in five, though small ones can be far off."}, "notes": ["The gradients are for atoms at rest. Vzz is the tensor's principal value of largest size. A coupling is the size of eQVzz/h, for the isotope's tabulated quadrupole moment Q (Stone, IAEA, INDC(NDS)-0833, 2021). A site's number counts its element's sites in the structure's order.", "The remaining notes are on the crystal's structure and ground state.", "In our tests on compounds of Rh, Ir, Pd, Pt or Au with oxygen or a halogen, the gap in r²SCAN was typically 30 to 50% narrower than HSE06's, which may itself be too wide."], "values": {"sites": {"Rb": {"Vzz_1e21_V_per_m2": 1.41, "asymmetry": 0.63, "Vzz_axis": "at 86° to its shortest bond (to F)", "isotope": "87Rb", "quadrupole_coupling_size_MHz": 4.55, "highest_NQR_line_MHz": 2.42}, "Rh": {"Vzz_1e21_V_per_m2": -10.7, "asymmetry": 0.07}, "F1": {"Vzz_1e21_V_per_m2": 15.6, "asymmetry": 0.01}, "F2": {"Vzz_1e21_V_per_m2": 17.7, "asymmetry": 0.62}}}, "structure": {"cell": {"a": 13.975, "b": 5.249, "c": 5.223, "beta": 109.83}, "sites": [["Rb", "4e", 0, 0.2315, 0.25], ["Rh", "4c", 0.25, 0.25, 0], ["F", "8f", 0.103, 0.3108, 0.8365], ["F", "8f", 0.2158, 0.0797, 0.2986]], "relaxed_in": "r²SCAN", "starting_structure": "a calculated one from the Alexandria database"}, "ground_state": {"method": "r²SCAN", "program": "dft", "energy_above_hull_meV_per_atom": 1, "magnetic_order": "none"}, "run_times": {"this_property": ["r²SCAN single point with electric field gradients (12 atoms, 200 k-points): 23 s on 4 vCPUs (Intel Xeon)."]}}